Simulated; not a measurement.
{"formula": "LiCuO", "space_group": "I4/mmm", "property": "point defect", "of": {"defect": "interstitial O"}, "method": {"name": "r²SCAN supercell at one k-point, searched from several starting structures in PBEsol, corrected for its size, and set against HSE06's band edges", "program": "VASP 6.6.1, with our DFT code for the band edges and the permittivity, and pydefect 0.10.1 for the correction"}, "notes": ["Charges from +2 to −2 were calculated, in a supercell of 96 atoms whose images lie 11.4 Å apart. There, at one mean-value k-point, away from Γ, VASP relaxed 14 defect structures with PBEsol, and then, with r²SCAN, the best at each charge that the defect held. A relaxation stops, often at its first step in the second functional, once it is predicted to gain under 4 meV more in the first or 8 meV in the second, and that gain is counted. One that runs out of steps may have up to 50 meV left. The size correction (after Kumagai and Oba) uses a static permittivity of 6.4 to 8.6 by axis.", "The remaining notes are on the crystal's structure and ground state.", "r²SCAN puts Cu's and Ag's filled d levels too high, so such a compound's gap is typically 0.8 to 1.5 eV too narrow, and can close."], "caution": "Some of these results are doubtful; see the notes after them.", "values": {"host_band_gap_eV": 2.29, "stable_charges": null, "transition_levels": [{"charges": "0/-1", "above_valence_band_eV": null, "below_conduction_band_eV": null}, {"charges": "-1/-2", "above_valence_band_eV": 2.18, "below_conduction_band_eV": 0.11}], "formation_energy_with_fermi_level_at_valence_band_top_eV": {"0": null, "-1": 2.24, "-2": 4.42}, "formation_energy_with_fermi_level_in_mid_gap_eV": 1.09, "growth_for_these_energies": {"favours_the_defect": "most", "chemical_potentials_from_elements_at_0_K_eV": {"O": -1.57}, "in_equilibrium_with": ["solid Li₂CuO₂ from the Materials Project", "solid LiCu₂O₂ from the Materials Project"]}, "opposite_growth": {"chemical_potentials_from_elements_at_0_K_eV": {"O": -1.87}, "in_equilibrium_with": ["elemental Cu", "solid Li₂O from the Materials Project"], "adds_to_formation_energy_eV": 0.3}, "unpaired_electrons": {"0": 2, "-1": 1, "-2": 0}}, "structure": {"cell": {"a": 8.394, "c": 3.824}, "sites": [["Li", "8i", 0.3518, 0, 0], ["Cu", "8h", 0.3412, 0.3412, 0], ["O", "8j", 0.1904, 0.5, 0]], "relaxed_in": "r²SCAN", "starting_structure": "a measured one from the Crystallography Open Database"}, "ground_state": {"method": "r²SCAN", "program": "our DFT code", "energy_above_hull_meV_per_atom": 0, "magnetic_order": "none"}, "notes_on_the_results": {"notes": ["Aligned by the mean electrostatic potential, HSE06's valence-band top lies 0.66 eV below r²SCAN's, and its conduction-band bottom 0.11 eV above r²SCAN's, whose gap is 1.52 eV with the supercell's settings. Unless it is said below, a deep level stays put while those edges move, so its depth changes by that edge's shift.", "It isn't clear whether one of its orbitals shifts with a band edge from r²SCAN to HSE06, which leaves its donor level (between 1.84 and 2.29 eV below the conduction-band bottom) unsettled.", "At a charge of −2, it has 2 Li at 1.97 Å and 2 Cu at 2.15 Å. At a charge of −1, with one unpaired electron and 79% of the atoms' spin on one O and two Cu, it has 2 Li at 1.95 Å and 2 Cu at 1.97 Å. At a charge of 0, with two unpaired electrons and 73% of the atoms' spin on one O and four Cu, it has 4 Cu at 2.03 Å. At a charge of +1, with one unpaired electron and 71% of the atoms' spin on two Cu and one O, it has 4 Cu at 1.93 to 2.04 Å.", "From its element at 0 K, whatever else that would form, it costs 1.57 eV less.", "The following capture's numbers are only for information, and aren't settled, since the energy of one of its two charges isn't. At a charge of 0 the defect can capture an electron from the conduction-band bottom, which frees 1.44 eV. The atoms then rearrange, by 7.6 amu^½ Å in mass-weighted distance, and give 0.85 eV to phonons, so the emission peaks at 0.58 eV. Of that relaxation, 0.11 eV is the correction for the cell's size, mostly for the ions' polarisation beyond it. The motion and its forces are only those within the cell. An atom moves by 1.5 Å or more, so that distance is too long if a like site lies nearer. By the forces that set off that motion, the phonons' mean energy is 20 meV, and so the Huang–Rhys factor is 42. That makes the band 0.31 eV wide at half its height in the cold, and 0.51 eV at 300 K. The two states' parabolas cross 0.10 eV up, which is the classical barrier to capture without light. Any error in HSE06's gap passes into these energies. One pair of parabolas doesn't describe so long a move, so the phonons' energy, the Huang–Rhys factor and the barrier can't be trusted. In our tests in GaN, this method's emission peaks were 0.15 to 0.9 eV too low.", "That near the conduction-band bottom, and at so high a charge, (−1/−2) may not lie in the gap at all, given the error of the correction for the cell's size.", "This method gives each carrier all of its band edge's move from r²SCAN to HSE06, or none of it, though a carrier may really take a part. Carriers that several atoms near the defect share are given none, which may leave the calculated state too low at a charge of +2, +1 and 0. Carriers in a wide orbital are given all of it, which raises the calculated state by 1.3 eV at a charge of +2, and may be too much. So the energy at a charge of +2, +1 or 0 turns on that, and isn't settled. That leaves the list of stable charges and the levels (+1/0) and (0/−1) unsettled.", "The energy at a charge of +1 turns on whether one of its orbitals shifts with a band edge from r²SCAN to HSE06, so neither that nor its levels are settled. Whether a charge more positive than 0 is stable isn't known, since that turns on an energy that this method can't give.", "These numbers aren't settled, and are only for information. The charges that came out stable are +1, 0, −1 and −2. With the Fermi level at the valence-band top, the formation energy came out at 2.19 eV at a charge of +2, 0.93 eV at +1 and 1.39 eV at 0. Counted from the valence-band top, the runs put the level (+1/0) at 0.45 eV and the level (0/−1) at 0.86 eV.", "O₂ is taken as no richer than at 1000 K and 1 bar, and all else is at 0 K. With the Fermi level less than 0.08 eV below the conduction-band bottom its energy is below zero, so it would form until it had pushed the Fermi level back.", "The level (−1/−2) lies inside r²SCAN's own conduction band, and would leave the gap if it moved with that edge to HSE06's. Each charge's spin was chosen at a k-point that splits degenerate levels, and in PBEsol unless another came close there, so a higher one may be the true one. Only its likeliest places were calculated, so a lower one may have been missed. Only the nearest neighbours are listed, so longer bonds may be left out."], "on_the_method": {"known_error": "This sort of defect wasn't checked systematically, but donors' levels deeper than 0.1 eV were 0.4 eV from measured ones on average, and anion vacancies' 0.6 eV; formation energies were 0.5 eV off for Schottky and Frenkel pairs, nearly all in halides, and a like calculation of neutral oxygen vacancies was 0.8 eV off."}}, "run_times": {"this_property": ["Our DFT code, r²SCAN single point (12 atoms, 81 k-points): 9 s on 4 vCPUs (AMD EPYC).", "Our DFT code, HSE06 single point with band energies (12 atoms, 192 k-points, bands at 2 k-points): 51 s on 16 vCPUs (AMD EPYC).", "Our DFT code, r²SCAN single point with band energies (12 atoms, 192 k-points, bands at 4 k-points): 8 s on 4 vCPUs (AMD EPYC).", "Our DFT code, r²SCAN DFPT Γ-point phonons, permittivity and Born charges with their ground state (12 atoms, 160 k-points, further k-points of its own for the field's response): 24 s on 16 vCPUs (AMD EPYC).", "pydefect, finite-size charge corrections, 20 runs: 2 to 4 s each on 4 vCPUs (AMD EPYC), summing to 67 s.", "Its runs, timed or not, include those on the perfect crystal, and any on an element, but not those behind its hull of competing phases."]}}